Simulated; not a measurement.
{"material": "Ir(001) on SnO₂(100) (rutile structure)", "family": "metal films on oxides and halides", "design": {"metal": "Ir(001)", "substrate": "SnO2(100)"}, "interface": "Ir(001) on SnO₂(100) (rutile structure)", "metal_structure": "fcc", "model": "A clean film on a clean face, at 0 K. It is strained to a common cell with at least six of its atoms to a layer, and never to a smaller one or a multiple of that, even where the two lattices match, so it usually meets the face at many different sites. The work of adhesion is the work to part them, or twice the metal's surface energy if that is less. The contact angle follows from it by the Young–Dupré equation.", "method": "r²SCAN+rVV10 with PAW at 450 eV, in the DFT code. The learned potential PET-MAD searched for the face's reconstruction and the film's placing, and DFT relaxed the lowest that it found, with the ceramic's lower half held and the film's outer layers rigid. There is no dipole correction. Each material's crystal and surface energy, and an insulator's band edges, were calculated once beforehand, and aren't among this design's timed runs.", "check_against_measurements": {"summary": "The work of adhesion was compared with published wetting, mostly read at second hand (Harding 1970, Ogino 1973, Li 1992, Gladkikh 2015, and others). Nearly all is of liquid drops, whose works were divided by 0.78, the median ratio of the liquids' measured tensions to the calculated surface energies. On 46 pairs, changes were 0.73 J/m² off, against 0.84 for predicting none, but changes of substrate alone were no better than predicting none, and Fe, Co and Ni on silica came out about 1 J/m² too low. So the least change is supported only for a change of metal. A single contact angle, fitted to all pairs, does better, at 0.60. Pairs that reacted in the laboratory were left out, though some are allowed here, such as Ti on MgO. The angle was not scored, and the height and the barrier are unchecked. Three pairs that were found later, on Y₂O₃ and BaTiO₃, were missed by 0.4 to 0.6 J/m², and leave those figures nearly as they are. Only 16 of the listed crystals were compared, so the rest are unchecked, as are films of Sb, Bi and compounds.", "properties": {"work of adhesion": {"bar": "missed, with an error in a change of 0.73 J/m² where at most 0.45 was allowed, and 73% of signs right where 80% were needed", "least_change_taken_as_resolved": "0.8 J/m²"}}, "failed": {"a work of adhesion's change between two substrates": "an error in a change of 0.68 J/m², against a bar of 0.45 and 0.60 for predicting no change"}}, "warnings": ["A barrier below about 1 eV may be no barrier at all, since r²SCAN's Fermi level stops near its own conduction edge, which lies up to 0.8 eV below HSE06's."], "work_of_adhesion_J_per_m2": 2.29, "work_to_part_J_per_m2": 2.29, "work_to_part_before_sides_relax_J_per_m2": 3.82, "work_to_part_by_PET_MAD_J_per_m2": 1.43, "given_back_as_sides_relax_J_per_m2": {"film": 0.09, "ceramic": 1.45}, "contact_angle_degrees": 111, "metal_surface_energy_J_per_m2": 3.55, "ceramic_surface_energy_mean_of_both_faces_J_per_m2": 1.69, "first_layer_above_highest_ceramic_atom_angstrom": 1.58, "first_layer_to_nearest_ceramic_atom": {"Ir–O": {"least_angstrom": 1.98, "mean_angstrom": 2.42, "film_atoms": 13, "film_atoms_near_the_least": 8, "near_means_within_angstrom": 0.35}, "Ir–Sn": {"least_angstrom": 2.64, "mean_angstrom": 3.02, "film_atoms": 13, "film_atoms_near_the_least": 6, "near_means_within_angstrom": 0.35}}, "in_the_top_angstrom_of_a_cell_of_the_bare_face": "1 O", "area_angstrom2": 91.0, "film_principal_strains": [-0.0188, -0.029], "angle_as_laid_between_film_shortest_in_plane_bond_and_face_shortest_repeat_degrees": 33.4, "k_mesh": [3, 3, 1], "electron_barrier_with_HSE06_edges_eV": 0.23, "ceramic_HSE06_gap_on_its_mesh_eV": 2.92, "barrier_range_over_the_middle_atoms_eV": 0.21, "barrier_definition": "The bulk's HSE06 conduction edge, lined up on the electrostatic potential at the slab's middle atoms, less the slab's r²SCAN+rVV10 Fermi level. The range is the span of those atoms' line-ups. That span is between single sites of a thin, relaxed slab, and isn't the mean's error. In 173 test designs the innermost atoms alone moved the mean by at most about 0.25 eV.", "bulk_HSE06_and_r2SCAN_edges_seconds_on_16_CPUs": 33, "structure_relaxed_by_PET_MAD": {"cell_angstrom": [[-9.492, 0.0, 0.0], [0.0, -9.592, 0.0], [0.0, 0.0, 27.604]], "elements": ["O", "O", "O", "O", "O", "O", "Sn", "Sn", "Sn", "Sn", "Sn", "Sn", "O", "O", "O", "O", "O", "O", "O", "O", "O", "O", "O", "O", "Sn", "Sn", "Sn", "Sn", "Sn", "Sn", "O", "O", "O", "O", "O", "O", "O", "O", "O", "O", "O", "O", "Sn", "Sn", "Sn", "Sn", "Sn", "Sn", "O", "O", "O", "O", "O", "O", "O", "O", "O", "O", "O", "O", "Sn", "Sn", "Sn", "Sn", "Sn", "Sn", "O", "O", "O", "O", "O", "O", "Ir", "Ir", "Ir", "Ir", "Ir", "Ir", "Ir", "Ir", "Ir", "Ir", "Ir", "Ir", "Ir", "Ir", "Ir", "Ir", "Ir", "Ir", "Ir", "Ir", "Ir", "Ir", "Ir", "Ir", "Ir", "Ir", "Ir", "Ir", "Ir", "Ir", "Ir", "Ir", "Ir", "Ir", "Ir", "Ir", "Ir", "Ir", "Ir", "Ir", "Ir", "Ir", "Ir", "Ir", "Ir", "Ir", "Ir", "Ir", "Ir", "Ir", "Ir", "Ir"], "positions_angstrom": [[-4.074, -4.796, 5.5], [-8.82, -4.796, 5.5], [-4.074, -1.598, 5.5], [-8.82, -1.598, 5.5], [-4.074, -7.993, 5.5], [-8.82, -7.993, 5.5], [-9.429, -6.394, 6.531], [-4.683, -6.394, 6.531], [-9.429, -3.197, 6.531], [-4.683, -3.197, 6.531], [-9.429, -9.592, 6.531], [-4.683, -9.592, 6.531], [-1.045, -4.796, 7.392], [-5.791, -4.796, 7.392], [-1.045, -1.598, 7.392], [-5.791, -1.598, 7.392], [-1.045, -7.993, 7.392], [-5.791, -7.993, 7.392], [-3.343, -6.395, 8.046], [-8.089, -6.395, 8.046], [-3.343, -3.197, 8.046], [-8.089, -3.197, 8.046], [-3.343, -9.592, 8.046], [-8.089, -9.592, 8.046], [-2.374, -4.796, 8.936], [-7.12, -4.796, 8.936], [-2.374, -1.599, 8.936], [-7.12, -1.599, 8.936], [-2.374, -7.994, 8.936], [-7.12, -7.994, 8.936], [-1.451, -6.395, 9.857], [-6.197, -6.395, 9.857], [-1.451, -3.197, 9.857], [-6.197, -3.197, 9.857], [-1.451, 0.0, 9.857], [-6.197, 0.0, 9.857], [-3.819, -4.802, 10.424], [-8.545, -4.779, 10.45], [-3.806, -1.598, 10.436], [-8.551, -1.608, 10.443], [-3.806, -7.988, 10.437], [-8.54, -7.997, 10.447], [0.015, -6.386, 11.324], [-4.769, -6.396, 11.317], [-0.035, -3.181, 11.344], [-4.757, -3.212, 11.322], [-0.0, -0.014, 11.325], [-4.758, 0.006, 11.316], [-0.946, -4.791, 12.226], [-5.714, -4.825, 12.236], [-0.986, -1.568, 12.248], [-5.69, -1.603, 12.205], [-0.917, -8.005, 12.223], [-5.71, -7.987, 12.231], [-3.314, -6.355, 12.808], [-7.994, -6.395, 12.832], [-3.309, -3.212, 12.798], [-8.065, -3.183, 12.851], [-3.274, -9.539, 12.792], [-8.072, -9.634, 12.862], [-2.338, -4.772, 13.739], [-7.138, -4.755, 13.732], [-2.467, -1.578, 13.732], [-7.044, -1.612, 13.734], [-2.357, -7.915, 13.647], [-7.113, -8.023, 13.749], [-1.042, -6.395, 14.34], [-5.575, -6.709, 14.725], [-1.201, -3.11, 14.423], [-5.74, -3.271, 14.367], [-1.15, -0.1, 14.713], [-5.846, -0.008, 14.38], [-17.56, -8.032, 16.309], [-11.81, -8.742, 16.149], [-9.513, -10.229, 16.282], [-15.36, -9.537, 16.356], [-13.142, -10.997, 16.276], [-10.968, -12.496, 16.384], [-8.77, -13.912, 16.361], [-16.905, -11.694, 16.361], [-14.658, -13.143, 16.24], [-12.482, -14.654, 16.341], [-10.26, -6.533, 16.292], [-16.162, -15.391, 16.165], [-13.913, -7.28, 16.258], [-8.44, -6.189, 18.204], [-12.104, -6.946, 18.184], [-9.914, -8.384, 18.231], [-15.746, -7.67, 18.231], [-13.544, -9.132, 18.199], [-11.366, -10.619, 18.227], [-9.19, -12.079, 18.263], [-17.221, -9.868, 18.226], [-15.013, -11.352, 18.24], [-12.843, -12.82, 18.208], [-10.637, -14.322, 18.255], [-16.462, -13.578, 18.224], [-14.302, -15.026, 18.229], [-17.568, -8.034, 20.187], [-11.727, -8.771, 20.187], [-9.537, -10.247, 20.187], [-15.378, -9.509, 20.187], [-13.188, -10.985, 20.187], [-10.997, -12.461, 20.187], [-8.807, -13.936, 20.187], [-16.838, -11.723, 20.187], [-14.648, -13.199, 20.187], [-12.457, -14.674, 20.187], [-10.267, -6.558, 20.187], [-16.108, -15.412, 20.187], [-13.918, -7.296, 20.187], [-8.442, -6.189, 22.104], [-12.092, -6.927, 22.104], [-9.902, -8.403, 22.104], [-15.743, -7.665, 22.104], [-13.553, -9.14, 22.104], [-11.362, -10.616, 22.104], [-9.172, -12.092, 22.104], [-17.203, -9.878, 22.104], [-15.013, -11.354, 22.104], [-12.822, -12.83, 22.104], [-10.632, -14.306, 22.104], [-16.473, -13.568, 22.104], [-14.283, -15.043, 22.104]]}, "structure_relaxed_by_DFT": {"cell_angstrom": [[-9.492, 0.0, 0.0], [0.0, -9.592, 0.0], [0.0, 0.0, 27.604]], "elements": ["O", "O", "O", "O", "O", "O", "Sn", "Sn", "Sn", "Sn", "Sn", "Sn", "O", "O", "O", "O", "O", "O", "O", "O", "O", "O", "O", "O", "Sn", "Sn", "Sn", "Sn", "Sn", "Sn", "O", "O", "O", "O", "O", "O", "O", "O", "O", "O", "O", "O", "Sn", "Sn", "Sn", "Sn", "Sn", "Sn", "O", "O", "O", "O", "O", "O", "O", "O", "O", "O", "O", "O", "Sn", "Sn", "Sn", "Sn", "Sn", "Sn", "O", "O", "O", "O", "O", "O", "Ir", "Ir", "Ir", "Ir", "Ir", "Ir", "Ir", "Ir", "Ir", "Ir", "Ir", "Ir", "Ir", "Ir", "Ir", "Ir", "Ir", "Ir", "Ir", "Ir", "Ir", "Ir", "Ir", "Ir", "Ir", "Ir", "Ir", "Ir", "Ir", "Ir", "Ir", "Ir", "Ir", "Ir", "Ir", "Ir", "Ir", "Ir", "Ir", "Ir", "Ir", "Ir", "Ir", "Ir", "Ir", "Ir", "Ir", "Ir", "Ir", "Ir", "Ir", "Ir"], "positions_angstrom": [[-4.074, -4.796, 5.5], [-8.82, -4.796, 5.5], [-4.074, -1.598, 5.5], [-8.82, -1.598, 5.5], [-4.074, -7.993, 5.5], [-8.82, -7.993, 5.5], [-9.429, -6.394, 6.531], [-4.683, -6.394, 6.531], [-9.429, -3.197, 6.531], [-4.683, -3.197, 6.531], [-9.429, -9.592, 6.531], [-4.683, -9.592, 6.531], [-1.045, -4.796, 7.392], [-5.791, -4.796, 7.392], [-1.045, -1.598, 7.392], [-5.791, -1.598, 7.392], [-1.045, -7.993, 7.392], [-5.791, -7.993, 7.392], [-3.343, -6.395, 8.046], [-8.089, -6.395, 8.046], [-3.343, -3.197, 8.046], [-8.089, -3.197, 8.046], [-3.343, -9.592, 8.046], [-8.089, -9.592, 8.046], [-2.374, -4.796, 8.936], [-7.12, -4.796, 8.936], [-2.374, -1.599, 8.936], [-7.12, -1.599, 8.936], [-2.374, -7.994, 8.936], [-7.12, -7.994, 8.936], [-1.451, -6.395, 9.857], [-6.197, -6.395, 9.857], [-1.451, -3.197, 9.857], [-6.197, -3.197, 9.857], [-1.451, 0.0, 9.857], [-6.197, 0.0, 9.857], [-3.827, -4.801, 10.401], [-8.552, -4.781, 10.418], [-3.809, -1.599, 10.412], [-8.56, -1.605, 10.411], [-3.813, -7.99, 10.409], [-8.549, -7.994, 10.416], [0.018, -6.386, 11.32], [-4.768, -6.396, 11.316], [-0.03, -3.18, 11.334], [-4.753, -3.21, 11.322], [-0.0, -0.011, 11.315], [-4.751, 0.006, 11.315], [-0.958, -4.793, 12.182], [-5.716, -4.822, 12.23], [-0.987, -1.57, 12.214], [-5.708, -1.602, 12.162], [-0.934, -8.005, 12.188], [-5.72, -7.986, 12.195], [-3.314, -6.366, 12.784], [-7.989, -6.384, 12.808], [-3.314, -3.206, 12.794], [-8.062, -3.178, 12.813], [-3.271, -9.55, 12.784], [-8.08, -9.615, 12.831], [-2.332, -4.78, 13.73], [-7.144, -4.742, 13.727], [-2.44, -1.587, 13.737], [-7.057, -1.594, 13.703], [-2.351, -7.924, 13.64], [-7.112, -8.015, 13.744], [-1.026, -6.406, 14.272], [-5.554, -6.689, 14.667], [-1.136, -3.14, 14.353], [-5.773, -3.243, 14.341], [-1.11, -0.09, 14.65], [-5.824, -0.006, 14.299], [-17.549, -8.035, 16.273], [-11.786, -8.754, 16.142], [-9.486, -10.244, 16.232], [-15.359, -9.546, 16.281], [-13.138, -11.0, 16.246], [-10.979, -12.496, 16.313], [-8.775, -13.912, 16.292], [-16.879, -11.701, 16.312], [-14.627, -13.167, 16.208], [-12.465, -14.658, 16.31], [-10.253, -6.541, 16.234], [-16.144, -15.4, 16.151], [-13.892, -7.279, 16.2], [-8.425, -6.186, 18.137], [-12.095, -6.942, 18.129], [-9.904, -8.385, 18.17], [-15.728, -7.676, 18.171], [-13.534, -9.133, 18.133], [-11.351, -10.62, 18.167], [-9.181, -12.082, 18.188], [-17.207, -9.87, 18.156], [-14.998, -11.347, 18.178], [-12.827, -12.818, 18.156], [-10.62, -14.322, 18.188], [-16.457, -13.581, 18.154], [-14.289, -15.031, 18.177], [-17.56, -8.036, 20.132], [-11.719, -8.774, 20.132], [-9.529, -10.25, 20.132], [-15.37, -9.512, 20.132], [-13.179, -10.988, 20.132], [-10.989, -12.463, 20.132], [-8.798, -13.939, 20.132], [-16.83, -11.725, 20.132], [-14.64, -13.201, 20.132], [-12.449, -14.677, 20.132], [-10.259, -6.56, 20.132], [-16.1, -15.415, 20.132], [-13.91, -7.298, 20.132], [-8.433, -6.191, 22.05], [-12.084, -6.929, 22.05], [-9.894, -8.405, 22.05], [-15.735, -7.667, 22.05], [-13.544, -9.143, 22.05], [-11.354, -10.619, 22.05], [-9.164, -12.094, 22.05], [-17.195, -9.881, 22.05], [-15.005, -11.356, 22.05], [-12.814, -12.832, 22.05], [-10.624, -14.308, 22.05], [-16.465, -13.57, 22.05], [-14.274, -15.046, 22.05]]}, "run_times": ["search of a film's placings with PET-MAD (124 atoms): 86 s on 16 vCPUs (Intel Xeon).", "r²SCAN+rVV10 relaxation of a slab, 5 runs (52 to 124 atoms): 46 to 613 s each on 16 vCPUs (AMD EPYC).", "r²SCAN+rVV10 levels of a slab (124 atoms): 90 s on 16 vCPUs (AMD EPYC)."]}